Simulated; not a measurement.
{"material": "BiSc₀.₇₅In₀.₂₅O₃/Sr₀.₅Pb₀.₅SnO₃ on BiSc₀.₇₅In₀.₂₅O₃(001)", "family": "junctions of perovskite oxides", "design": {"substrate": "BiSc0.75In0.25O3", "face": "001", "first": "BiSc0.75In0.25O3", "second": "Sr0.5Pb0.5SnO3"}, "junction": "BiSc₀.₇₅In₀.₂₅O₃/Sr₀.₅Pb₀.₅SnO₃ on BiSc₀.₇₅In₀.₂₅O₃(001)", "structure": "perovskite", "substrate": "BiSc₀.₇₅In₀.₂₅O₃", "face": "(001)", "method": {"program": "dft", "version": "0.2.0 for most permittivities and relaxations of superlattices", "settings": "PAW at 520 eV. Each layer is relaxed in r²SCAN as a strained bulk crystal. Its band edges are those of a dielectric-dependent hybrid, which is PBE0 with its share of exact exchange set once to the inverse of the layer's electronic permittivity in r²SCAN. r²SCAN adds the shifts from a finer k-mesh and from spin–orbit coupling. The potentials at the atoms of an r²SCAN superlattice line up the two layers, whose middles are held while the interfaces relax, and the barriers are the mean of its two interfaces'."}, "check_against_measurements": {"summary": "The barrier for holes was compared with five measured junctions (Schafranek et al., 2011; Treske et al., 2015; Baniecki et al., 2017; Kim et al., 2019; Hoffmann et al., 2026), which are too few for a verdict. Two of the five are photoemission values that their authors think 0.3 and 0.4 eV too small, and two more junctions were left out since laboratories disagree. Its mean error was 0.58 eV in a value, more than the measured values' mean size of 0.34 eV, and 0.43 eV in a change between two junctions, which beats predicting no change (0.73 eV) only through one of the five. Two barriers calculated as 1.1 eV were measured as 0.16 and 0.30 eV, and one calculated as −0.54 eV as 0.15 eV. HSE06, which hadn't been chosen beforehand, did better on the same five, with 0.37 eV in a value and 0.16 eV in a change. The barrier for electrons did worse than predicting no change, with a mean error of 1.2 eV on six junctions, whose values were derived from valence offsets and gaps, or from tunnelling fits that their authors call underestimates (Kim et al., 2017 and 2019; Cho et al., 2021). Alloys and the gaps are unchecked.", "properties": {"barrier for holes": {"bar": "missed, with too few cases, an error in a change of 0.43 eV, against a bar of 0.35 and 0.73 for predicting no change, and an error in a value of 0.58 eV, against a bar of 0.17", "least_change_taken_as_resolved": "0.75 eV"}}, "failed": {"barrier for electrons": "an error in a change of 0.83 eV, against a bar of 0.13 and 0.27 for predicting no change"}}, "warnings": "An alloy is one small ordered cell, the interfaces are undoped, and the atoms don't vibrate. Whether a layer could be grown, or would relax its strain, separate or take another structure, is untested. Each bulk layer keeps a centre of inversion, so a ferroelectric is calculated unpolarised. The superlattice's free planes can polarise. In five junctions with a titanate, barring their moves in the plane changed the r²SCAN line-up by up to 0.05 eV. Relaxed in the DFT code's r²SCAN, eleven alloys' lattice constants lay from 0.1% below to 0.8% above the interpolated ones, so an alloy's strains can be out by that much. Two B cations in equal amounts are in rock-salt order, whose gap may be far from a random alloy's. The layers share an AO plane at one interface and a BO₂ plane at the other, and the barriers are the mean of the two. Those planes leave no charge even where the cations' valences differ, so any electron gas is left out.", "definitions": "The barrier for electrons is the second layer's conduction edge less the first's, and that for holes is the first's valence edge less the second's. Of the four methods, the last is the result, and the only one that the check against measurements speaks of. The substrate only sets the lattice in the plane. Strain is positive under tension, against a lattice that in an alloy is interpolated linearly between calculated ones.", "barriers_from_the_first_layer_into_the_second_eV": {"r²SCAN": {"electrons": -1.04, "holes": 0.082}, "HSE06": {"electrons": -1.111, "holes": 0.169}, "dielectric-dependent hybrid": {"electrons": -0.999, "holes": 0.348}, "that hybrid with spin–orbit coupling": {"electrons": -0.489, "holes": 0.316}}, "calculated_alignment": "staggered (type II)", "layers": [{"material": "BiSc₀.₇₅In₀.₂₅O₃", "is_an_ordered_model_of_an_alloy": true, "strains_along_the_cell_vectors_in_the_plane_percent": [0.0, 0.0], "principal_strains_in_the_plane_percent": [0.0, 0.0], "strain_along_the_growth_percent": -0.17, "mean_bonds_A": {"In–O": 2.172, "Sc–O": 2.124}, "mean_B_O_B_angles_degrees": {"in the plane": 142.8, "across the plane": 141.6}, "electronic_permittivity_r2scan": 5.96, "share_of_exact_exchange": 0.168, "orbitals_of_the_edges_r2scan": {"valence": {"O 2p": 0.769, "Sc 3d": 0.018, "Bi 6s": 0.181, "Bi 6p": 0.021}, "conduction": {"O 2s": 0.15, "O 2p": 0.138, "In 5s": 0.028, "Sc 4s": 0.013, "Sc 3d": 0.156, "Bi 6p": 0.51}}, "gap_eV": {"r²SCAN": 3.216, "HSE06": 3.869, "dielectric-dependent hybrid": 3.983, "that hybrid with spin–orbit coupling": 3.49}, "structure_before_relaxing_A": {"symbols": ["O", "O", "O", "O", "O", "O", "O", "O", "O", "O", "O", "O", "In", "Sc", "Sc", "Sc", "Bi", "Bi", "Bi", "Bi"], "cell": [[5.721, 0.0, 0.0], [0.0, 5.721, 0.0], [0.0, 0.0, 8.091]], "positions": [[1.287225, 1.573275, -0.202268], [4.147725, 1.287225, 0.202268], [1.573275, 4.433775, -0.202268], [4.433775, 4.147725, 0.202268], [0.28606, 0.0, 2.02275], [2.57444, 2.8605, 2.02275], [1.287225, 1.573275, 4.247768], [4.147725, 1.287225, 3.843232], [1.573275, 4.433775, 4.247768], [4.433775, 4.147725, 3.843232], [-0.28606, 0.0, 6.06825], [3.14656, 2.8605, 6.06825], [0.0, 0.0, 0.0], [2.8605, 2.8605, 0.0], [0.0, 0.0, 4.0455], [2.8605, 2.8605, 4.0455], [2.8605, 0.0, 2.02275], [0.0, 2.8605, 2.02275], [2.8605, 0.0, 6.06825], [0.0, 2.8605, 6.06825]]}, "structure_after_relaxing_A": {"symbols": ["O", "O", "O", "O", "O", "O", "O", "O", "O", "O", "O", "O", "In", "Sc", "Sc", "Sc", "Bi", "Bi", "Bi", "Bi"], "cell": [[5.721, 0.0, 0.0], [0.0, 5.721, 0.0], [0.013251, -0.004524, 8.077123]], "positions": [[1.096828, 1.79127, 7.59721], [3.882404, 1.096989, 0.458088], [1.851847, 4.619487, 7.619035], [4.637423, 3.925206, 0.479913], [0.692483, 0.188366, 2.051638], [2.196256, 3.045966, 2.025522], [1.069434, 1.768843, 4.480481], [3.943028, 1.098729, 3.582988], [1.791223, 4.617746, 4.494135], [4.664818, 3.947633, 3.596643], [5.041768, -0.19289, 6.025485], [3.537995, 2.670509, 6.051601], [0.0, -0.0, 0.0], [2.8605, 2.8605, 0.0], [0.006626, -0.002262, 4.038562], [2.867126, 2.858238, 4.038562], [2.914144, -0.211124, 2.025356], [-0.035052, 2.658367, 2.043847], [2.820108, 0.2066, 6.051767], [0.048304, 3.058109, 6.033276]]}}, {"material": "Sr₀.₅Pb₀.₅SnO₃", "is_an_ordered_model_of_an_alloy": true, "strains_along_the_cell_vectors_in_the_plane_percent": [-0.35, -0.35], "principal_strains_in_the_plane_percent": [-0.35, -0.35], "strain_along_the_growth_percent": 0.3, "mean_bonds_A": {"Sn–O": 2.062}, "mean_B_O_B_angles_degrees": {"in the plane": 158.6, "across the plane": 159.4}, "electronic_permittivity_r2scan": 4.73, "share_of_exact_exchange": 0.212, "orbitals_of_the_edges_r2scan": {"valence": {"O 2s": 0.005, "O 2p": 0.744, "Sn 5p": 0.009, "Pb 6s": 0.237}, "conduction": {"O 2s": 0.148, "O 2p": 0.261, "Sn 5s": 0.53, "Sr 5s": 0.016, "Pb 6s": 0.041}}, "gap_eV": {"r²SCAN": 2.257, "HSE06": 2.927, "dielectric-dependent hybrid": 3.332, "that hybrid with spin–orbit coupling": 3.318}, "structure_before_relaxing_A": {"symbols": ["O", "O", "O", "O", "O", "O", "O", "O", "O", "O", "O", "O", "Sn", "Sn", "Sn", "Sn", "Sr", "Pb", "Sr", "Pb"], "cell": [[5.721, 0.0, 0.0], [0.0, 5.721, 0.0], [0.0, 0.0, 8.136018]], "positions": [[1.287225, 1.573275, -0.2034], [4.147725, 1.287225, 0.2034], [1.573275, 4.433775, -0.2034], [4.433775, 4.147725, 0.2034], [0.28605, 0.0, 2.034005], [2.57445, 2.8605, 2.034005], [1.287225, 1.573275, 4.271409], [4.147725, 1.287225, 3.864609], [1.573275, 4.433775, 4.271409], [4.433775, 4.147725, 3.864609], [-0.28605, 0.0, 6.102014], [3.14655, 2.8605, 6.102014], [0.0, 0.0, 0.0], [2.8605, 2.8605, 0.0], [0.0, 0.0, 4.068009], [2.8605, 2.8605, 4.068009], [2.8605, 0.0, 2.034005], [0.0, 2.8605, 2.034005], [2.8605, 0.0, 6.102014], [0.0, 2.8605, 6.102014]]}, "structure_after_relaxing_A": {"symbols": ["O", "O", "O", "O", "O", "O", "O", "O", "O", "O", "O", "O", "Sn", "Sn", "Sn", "Sn", "Sr", "Pb", "Sr", "Pb"], "cell": [[5.721, 0.0, 0.0], [0.0, 5.721, 0.0], [0.0, 0.0, 8.143503]], "positions": [[1.266673, 1.592875, 7.835339], [4.08119, 1.224916, 0.239017], [1.63981, 4.496084, 7.904486], [4.454327, 4.128125, 0.308164], [0.364655, 0.071739, 2.035876], [2.495082, 2.896921, 2.035876], [1.266673, 1.592875, 4.379915], [4.08119, 1.224916, 3.832734], [1.63981, 4.496084, 4.310768], [4.454327, 4.128125, 3.763587], [5.356345, -0.071739, 6.107627], [3.225918, 2.824079, 6.107627], [-0.0, -0.0, 0.0], [2.8605, 2.8605, 0.0], [-0.0, -0.0, 4.071751], [2.8605, 2.8605, 4.071751], [2.887317, -0.133878, 2.035876], [-0.02889, 2.758664, 2.035876], [2.833683, 0.133878, 6.107627], [0.02889, 2.962336, 6.107627]]}}], "superlattice": {"thicknesses_A": {"BiSc₀.₇₅In₀.₂₅O₃": 22.2, "Sr₀.₅Pb₀.₅SnO₃": 26.5}, "atoms_held": [1, 3, 6, 8, 11, 14, 17, 20, 23, 26, 29, 31, 34, 36, 39, 42, 45, 48, 51, 53, 56, 59, 63, 66, 70, 73, 76, 79, 82, 85, 89, 92, 95, 98, 102, 105, 108, 111, 115, 118], "structure_before_relaxing_A": {"symbols": ["O", "O", "O", "O", "O", "O", "O", "O", "O", "O", "O", "O", "O", "O", "O", "O", "O", "O", "O", "O", "O", "O", "O", "O", "O", "O", "O", "O", "O", "O", "O", "O", "O", "In", "In", "In", "Sc", "Sc", "Sc", "Sc", "Sc", "Sc", "Sc", "Sc", "Bi", "Bi", "Bi", "Bi", "Bi", "Bi", "Bi", "Bi", "Bi", "Bi", "Bi", "O", "O", "O", "O", "O", "O", "O", "O", "O", "O", "O", "O", "O", "O", "O", "O", "O", "O", "O", "O", "O", "O", "O", "O", "O", "O", "O", "O", "O", "O", "O", "O", "O", "O", "O", "O", "O", "O", "O", "Sn", "Sn", "Sn", "Sn", "Sn", "Sn", "Sn", "Sn", "Sn", "Sn", "Sn", "Sn", "Sn", "Sr", "Sr", "Sr", "Pb", "Pb", "Pb", "Sr", "Sr", "Sr", "Sr", "Pb", "Pb", "Pb"], "cell": [[5.721, 0.0, 0.0], [0.0, 5.721, 0.0], [0.03644, -0.012441, 48.678473]], "positions": [[1.120017, 1.783353, 48.19856], [1.096828, 1.79127, 7.59721], [1.110079, 1.786746, 15.674333], [3.895655, 1.092465, 8.535211], [3.908906, 1.087941, 16.612334], [1.875036, 4.61157, 48.220385], [1.851847, 4.619487, 7.619035], [1.865098, 4.614963, 15.696158], [4.650674, 3.920682, 8.557036], [4.663925, 3.916158, 16.634159], [0.692483, 0.188366, 2.051638], [0.705734, 0.183842, 10.128761], [0.718985, 0.179318, 18.205884], [2.196256, 3.045966, 2.025522], [2.209507, 3.041442, 10.102645], [2.222758, 3.036918, 18.179768], [1.069434, 1.768843, 4.480481], [1.082685, 1.764319, 12.557604], [1.095936, 1.759795, 20.634727], [3.943028, 1.098729, 3.582988], [3.956279, 1.094205, 11.660111], [3.96953, 1.089681, 19.737234], [1.791223, 4.617746, 4.494135], [1.804474, 4.613222, 12.571258], [1.817725, 4.608698, 20.648381], [4.664818, 3.947633, 3.596643], [4.678069, 3.943109, 11.673766], [4.69132, 3.938585, 19.750889], [5.041768, 5.52811, 6.025485], [5.055019, 5.523586, 14.102608], [3.537995, 2.670509, 6.051601], [3.551246, 2.665985, 14.128724], [3.564497, 2.661461, 22.205847], [-0.0, 0.0, -0.0], [0.013251, 5.716476, 8.077123], [0.026502, 5.711952, 16.154246], [2.873751, 2.855976, 8.077123], [2.887002, 2.851452, 16.154246], [0.006626, 5.718738, 4.038562], [0.019877, 5.714214, 12.115685], [0.033128, 5.70969, 20.192808], [2.867126, 2.858238, 4.038562], [2.880377, 2.853714, 12.115685], [2.893628, 2.84919, 20.192808], [2.914144, 5.509876, 2.025356], [2.927395, 5.505352, 10.102479], [2.940646, 5.500828, 18.179602], [5.685948, 2.658367, 2.043847], [5.699199, 2.653843, 10.12097], [5.71245, 2.649319, 18.198093], [2.820108, 0.2066, 6.051767], [2.833359, 0.202076, 14.12889], [0.048304, 3.058109, 6.033276], [0.061555, 3.053585, 14.110399], [0.074806, 3.049061, 22.187522], [1.303113, 1.580434, 23.9398], [1.303113, 1.580434, 32.083303], [1.303113, 1.580434, 40.226806], [4.11763, 1.212475, 24.486981], [4.11763, 1.212475, 32.630484], [4.11763, 1.212475, 40.773987], [4.08119, 1.224916, 0.239017], [1.67625, 4.483643, 24.008947], [1.67625, 4.483643, 32.15245], [1.67625, 4.483643, 40.295953], [4.490767, 4.115684, 24.556128], [4.490767, 4.115684, 32.699631], [4.490767, 4.115684, 40.843134], [4.454327, 4.128125, 0.308164], [0.401095, 0.059298, 26.28384], [0.401095, 0.059298, 34.427343], [0.401095, 0.059298, 42.570846], [2.531522, 2.88448, 26.28384], [2.531522, 2.88448, 34.427343], [2.531522, 2.88448, 42.570846], [1.303113, 1.580434, 28.627879], [1.303113, 1.580434, 36.771382], [1.303113, 1.580434, 44.914885], [4.11763, 1.212475, 28.080698], [4.11763, 1.212475, 36.224201], [4.11763, 1.212475, 44.367704], [1.67625, 4.483643, 28.558732], [1.67625, 4.483643, 36.702235], [1.67625, 4.483643, 44.845738], [4.490767, 4.115684, 28.011551], [4.490767, 4.115684, 36.155054], [4.490767, 4.115684, 44.298557], [5.392785, 5.63682, 22.212088], [5.392785, 5.63682, 30.355591], [5.392785, 5.63682, 38.499094], [5.392785, 5.63682, 46.642597], [3.262358, 2.811638, 30.355591], [3.262358, 2.811638, 38.499094], [3.262358, 2.811638, 46.642597], [0.03644, 5.708559, 24.247964], [0.03644, 5.708559, 32.391467], [0.03644, 5.708559, 40.53497], [2.89694, 2.848059, 24.247964], [2.89694, 2.848059, 32.391467], [2.89694, 2.848059, 40.53497], [2.8605, 2.8605, 0.0], [0.03644, 5.708559, 28.319715], [0.03644, 5.708559, 36.463218], [0.03644, 5.708559, 44.606721], [2.89694, 2.848059, 28.319715], [2.89694, 2.848059, 36.463218], [2.89694, 2.848059, 44.606721], [2.923757, 5.574681, 26.28384], [2.923757, 5.574681, 34.427343], [2.923757, 5.574681, 42.570846], [5.72855, 2.746223, 26.28384], [5.72855, 2.746223, 34.427343], [5.72855, 2.746223, 42.570846], [2.870123, 0.121437, 22.212088], [2.870123, 0.121437, 30.355591], [2.870123, 0.121437, 38.499094], [2.870123, 0.121437, 46.642597], [0.06533, 2.949895, 30.355591], [0.06533, 2.949895, 38.499094], [0.06533, 2.949895, 46.642597]]}, "structure_after_relaxing_A": {"symbols": ["O", "O", "O", "O", "O", "O", "O", "O", "O", "O", "O", "O", "O", "O", "O", "O", "O", "O", "O", "O", "O", "O", "O", "O", "O", "O", "O", "O", "O", "O", "O", "O", "O", "In", "In", "In", "Sc", "Sc", "Sc", "Sc", "Sc", "Sc", "Sc", "Sc", "Bi", "Bi", "Bi", "Bi", "Bi", "Bi", "Bi", "Bi", "Bi", "Bi", "Bi", "O", "O", "O", "O", "O", "O", "O", "O", "O", "O", "O", "O", "O", "O", "O", "O", "O", "O", "O", "O", "O", "O", "O", "O", "O", "O", "O", "O", "O", "O", "O", "O", "O", "O", "O", "O", "O", "O", "O", "Sn", "Sn", "Sn", "Sn", "Sn", "Sn", "Sn", "Sn", "Sn", "Sn", "Sn", "Sn", "Sn", "Sr", "Sr", "Sr", "Pb", "Pb", "Pb", "Sr", "Sr", "Sr", "Sr", "Pb", "Pb", "Pb"], "cell": [[5.721, 0.0, 0.0], [0.0, 5.721, 0.0], [0.03644, -0.012441, 48.678473]], "positions": [[1.192249, 1.741651, 48.390839], [1.096828, 1.79127, 7.59721], [1.097956, 1.79214, 15.682411], [3.895655, 1.092465, 8.535211], [3.891808, 1.079712, 16.622205], [1.950219, 4.657611, 48.526257], [1.851847, 4.619487, 7.619035], [1.860396, 4.616706, 15.694793], [4.650674, 3.920682, 8.557036], [4.655014, 3.92759, 16.672555], [0.632746, 0.170077, 2.062888], [0.705734, 0.183842, 10.128761], [0.709717, 0.219568, 18.199105], [2.281715, 3.048946, 2.052092], [2.209507, 3.041442, 10.102645], [2.230104, 3.011125, 18.166617], [1.087739, 1.775707, 4.437688], [1.082685, 1.764319, 12.557604], [1.099922, 1.737451, 20.572664], [4.08125, 1.191302, 3.540785], [3.956279, 1.094205, 11.660111], [3.932973, 1.048426, 19.780834], [1.813498, 4.61867, 4.505865], [1.804474, 4.613222, 12.571258], [1.636806, 4.469637, 20.630866], [4.693113, 3.931867, 3.668432], [4.678069, 3.943109, 11.673766], [4.704736, 3.881191, 19.928254], [5.037147, 5.518002, 6.037942], [5.055019, 5.523586, 14.102608], [3.542383, 2.672762, 6.071455], [3.551246, 2.665985, 14.128724], [3.417888, 2.759225, 22.230167], [0.015612, -0.073475, -0.011419], [0.013251, 5.716476, 8.077123], [0.019911, 5.708527, 16.152661], [2.873751, 2.855976, 8.077123], [2.893009, 2.862645, 16.159038], [-0.002122, 5.698034, 4.050549], [0.019877, 5.714214, 12.115685], [0.041251, 5.732905, 20.217404], [2.906918, 2.851711, 4.06586], [2.880377, 2.853714, 12.115685], [2.846932, 2.843012, 20.209322], [2.835186, 5.448242, 1.924905], [2.927395, 5.505352, 10.102479], [2.934839, 5.532102, 18.179838], [5.639467, 2.548022, 2.139787], [5.699199, 2.653843, 10.12097], [5.753787, 2.633913, 18.246374], [2.812271, 0.190156, 6.06877], [2.833359, 0.202076, 14.12889], [0.045441, 3.058357, 6.011131], [0.061555, 3.053585, 14.110399], [0.075285, 3.191716, 22.037655], [1.283284, 1.598561, 23.846283], [1.303113, 1.580434, 32.083303], [1.306845, 1.580165, 40.225936], [4.098153, 1.208763, 24.554651], [4.11763, 1.212475, 32.630484], [4.131582, 1.235406, 40.776113], [3.94466, 1.164912, 0.422808], [1.626701, 4.445156, 23.917948], [1.67625, 4.483643, 32.15245], [1.670053, 4.487589, 40.28267], [4.470055, 4.133808, 24.607114], [4.490767, 4.115684, 32.699631], [4.478368, 4.13353, 40.835332], [4.514558, 3.966422, 0.522189], [0.431164, 0.010368, 26.275684], [0.401095, 0.059298, 34.427343], [0.405342, 0.082145, 42.557741], [2.511562, 2.9032, 26.273797], [2.531522, 2.88448, 34.427343], [2.517707, 2.900252, 42.556189], [1.319091, 1.564842, 28.6396], [1.303113, 1.580434, 36.771382], [1.326633, 1.577046, 44.881247], [4.123879, 1.216792, 28.07506], [4.11763, 1.212475, 36.224201], [4.152277, 1.277264, 44.302165], [1.667352, 4.473535, 28.571903], [1.67625, 4.483643, 36.702235], [1.675352, 4.501141, 44.834904], [4.485904, 4.121791, 28.005505], [4.490767, 4.115684, 36.155054], [4.441552, 4.170135, 44.270651], [5.306773, 5.525397, 22.247263], [5.391028, 5.629724, 30.353516], [5.392785, 5.63682, 38.499094], [5.369483, 5.896918, 46.590764], [3.26467, 2.81364, 30.352896], [3.262358, 2.811638, 38.499094], [3.251096, 2.768735, 46.652762], [0.017137, 5.740637, 24.254671], [0.03644, 5.708559, 32.391467], [0.035382, 5.710147, 40.526628], [2.902799, 2.847046, 24.234808], [2.89694, 2.848059, 32.391467], [2.892047, 2.85801, 40.529748], [2.825324, 2.849444, 0.017573], [0.041216, 5.716974, 28.315224], [0.03644, 5.708559, 36.463218], [0.02921, 5.693582, 44.581511], [2.891301, 2.845006, 28.313374], [2.89694, 2.848059, 36.463218], [2.893992, 2.873752, 44.587913], [2.929114, 5.56616, 26.308753], [2.923757, 5.574681, 34.427343], [2.918466, 5.594472, 42.55136], [5.703734, 2.807086, 26.265315], [5.72855, 2.746223, 34.427343], [5.708539, 2.72635, 42.549244], [2.840194, 0.181991, 22.236715], [2.870049, 0.121008, 30.356788], [2.870123, 0.121437, 38.499094], [2.87036, 0.14765, 46.576863], [0.065938, 2.956989, 30.351434], [0.06533, 2.949895, 38.499094], [0.049516, 2.712814, 46.594424]]}}, "run_times": ["r²SCAN relaxation of a strained layer in the DFT code, 4 runs (20 atoms): 33 to 88 s each on 16 vCPUs (AMD EPYC, Intel Xeon).", "r²SCAN bands and permittivity of a strained layer in the DFT code, 2 runs (20 atoms): 69 to 155 s each on 16 vCPUs (AMD EPYC).", "r²SCAN, HSE06, dielectric-dependent hybrid and spin–orbit levels of a strained layer in the DFT code, 2 runs (20 atoms): 207 to 262 s each on 16 vCPUs (AMD EPYC, Intel Xeon).", "r²SCAN relaxation of the superlattice (120 atoms): 446 s on 16 vCPUs (Intel Xeon)."]}